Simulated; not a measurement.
{"formula": "La2Fe2Si2C", "space_group": "C2/m", "property": "electric field gradients and quadrupole couplings", "method": {"name": "r²SCAN", "program": "dft", "known_error": "In our tests on 74 crystals, none a known magnet or with a U, 83 quadrupole couplings lay typically 10% from the measured ones, but small ones can be far off, and in four salts with nearly degenerate d orbitals Fe's Mössbauer splittings were mostly 1.6 to 3 times too large."}, "notes": ["The gradients are for atoms at rest. Vzz is the tensor's principal value of largest size. A coupling is the size of eQVzz/h, for the isotope's tabulated quadrupole moment Q (Stone, IAEA, INDC(NDS)-0833, 2021).", "The gradients are those of the magnetic state, whose order, uneven filling of the orbitals or slight distortion can give a site a gradient or an asymmetry that the structure's symmetry forbids. Where it makes a site's atoms differ, the largest is given. An NQR line leaves out the hyperfine field of that order, which would split it.", "The remaining notes are on the crystal's structure and ground state.", "r²SCAN can give a metal moments that are too large, or that the real one lacks, and can choose the wrong order."], "caution": "Some of these results are doubtful; see the notes after them.", "values": {"sites": {"La": {"Vzz_1e21_V_per_m2": 3.29, "asymmetry": 0.79, "Vzz_axis": "at 73° to its shortest bond (to C)", "isotope": "139La", "quadrupole_coupling_size_MHz": 16.4, "highest_NQR_line_MHz": 3.27}, "Fe": {"Vzz_1e21_V_per_m2": -2.92, "asymmetry": 0.47}, "Si": {"Vzz_1e21_V_per_m2": 3.93, "asymmetry": 0.69}, "C": {"Vzz_1e21_V_per_m2": -2.61, "asymmetry": 0.18}}}, "structure": {"cell": {"a": 11.236, "b": 4.085, "c": 7.198, "beta": 128.99}, "sites": [["La", "4i", 0.4443, 0, 0.7014], ["Fe", "4i", 0.19, 0, 0.0863], ["Si", "4i", 0.1864, 0, 0.7555], ["C", "2a", 0, 0, 0]], "relaxed_in": "r²SCAN", "starting_structure": "a calculated one from the Materials Project"}, "ground_state": {"method": "r²SCAN", "program": "dft", "energy_above_hull_meV_per_atom": 0, "magnetic_order": "antiferromagnetic"}, "notes_on_the_results": {"notes": ["At Fe, Si and C, a coarser mesh of k-points may change the gradient by up to a quarter, or by 0.04 × 10²¹ V/m² where it is small.", "The remaining notes are on the crystal's structure and ground state.", "In its magnetic order, a distortion strains the crystal by up to 0.6% and shifts atoms by up to 0.04 Å, which is averaged out in the structure that is given."]}, "run_times": {"this_property": ["r²SCAN single point with electric field gradients, 2 runs (14 atoms, spin-polarised): 84 s (396 k-points) and 2.4 min (847 k-points) on 16 vCPUs (AMD EPYC)."]}}